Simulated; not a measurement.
{"series": "Capture at the levels of Ga_Al–Zn_Al in wurtzite AlN", "what_changes": "the charge", "about": "These values are gathered from the members' own records, and the series may have further members that aren't given here. A pair of members is compared in the methods that have both. The methods disagree on it if two put it in opposite orders, each by more than any stated margin, and it's otherwise too close to tell if one is within that margin. Signs are counted likewise. A percentage is null where the mean size is within the margin. Agreement between methods doesn't show that they're right.", "quantities": [{"quantity": "the level above the valence band, in eV", "methods_and_checks": ["DFT, in supercells of 120 to 224 sites, with the screened hybrid HSE06, r²SCAN with 1/ε∞ of exact exchange (DD-r²SCAN), the middle-range hybrid HISS and plain r²SCAN. Each has its own band edges and its own curves, along the line between the two charges' minima. A small v is a vacancy. HSE06's levels passed their lab check, missing 55 measured ones, mostly in Si, Ge and GaN, by 0.13 eV on average (10% of the gap), while HISS's and r²SCAN's failed it. HSE06's differences within a host missed by 0.14 eV, nearly their own mean size, its only three in oxides were about 0.4 eV too shallow, and no gate oxide or silicon nitride was checked."], "members": [{"member": "(+1/0)", "note": "It's outside the gap in r²SCAN.", "DD-r²SCAN": 0.59, "HISS": 0.45, "r²SCAN": -0.12}, {"member": "(0/-1)", "HSE06": 0.91, "DD-r²SCAN": 1.4, "HISS": 1.3, "r²SCAN": 0.58}]}, {"quantity": "the mean of the two charges' relaxation energies, in eV", "methods_and_checks": ["DFT, in supercells of 120 to 224 sites, with the screened hybrid HSE06, r²SCAN with 1/ε∞ of exact exchange (DD-r²SCAN), the middle-range hybrid HISS and plain r²SCAN. Each has its own band edges and its own curves, along the line between the two charges' minima. A small v is a vacancy. These missed their lab check: 20 in HSE06, mostly in GaN, were too large by 0.17 eV on average (53% of their mean), as an offset and not a factor, though changes within a host were good to 28%."], "members": [{"member": "(+1/0)", "note": "r²SCAN's rests on an extended curve.", "HSE06": 0.5, "DD-r²SCAN": 0.62, "HISS": 0.74, "r²SCAN": 0.33}, {"member": "(0/-1)", "HSE06": 0.63, "DD-r²SCAN": 0.76, "HISS": 0.87, "r²SCAN": 0.44}], "agreement": {"margin": 0.03, "all methods": {"on_each_member's_sign": {"agree": 2, "disagree": 0}, "on_each_pair's_order": {"disagree": 0}}, "DD-r²SCAN against HSE06": {"on_each_member's_sign": {"agree": 2, "disagree": 0}, "on_each_pair's_order": {"disagree": 0}, "mean_difference": 0.125, "mean_absolute_difference_as_percent_of_the_mean_size": 22.1, "mean_absolute_difference_in_changes_between_members_as_percent_of_their_mean_size": 7.7}, "HISS against HSE06": {"on_each_member's_sign": {"agree": 2, "disagree": 0}, "on_each_pair's_order": {"disagree": 0}, "mean_difference": 0.24, "mean_absolute_difference_as_percent_of_the_mean_size": 42.5, "mean_absolute_difference_in_changes_between_members_as_percent_of_their_mean_size": 0.0}, "r²SCAN against HSE06": {"on_each_member's_sign": {"agree": 2, "disagree": 0}, "on_each_pair's_order": {"disagree": 0}, "mean_difference": -0.18, "mean_absolute_difference_as_percent_of_the_mean_size": 31.9, "mean_absolute_difference_in_changes_between_members_as_percent_of_their_mean_size": 15.4}}}, {"quantity": "the classical barrier to capturing a hole, in eV, where the level is in the gap and the curves give one under 2.5", "methods_and_checks": ["DFT, in supercells of 120 to 224 sites, with the screened hybrid HSE06, r²SCAN with 1/ε∞ of exact exchange (DD-r²SCAN), the middle-range hybrid HISS and plain r²SCAN. Each has its own band edges and its own curves, along the line between the two charges' minima. A small v is a vacancy. These missed their lab check: half of 16 in HSE06 were 0.12 to 2.3 eV where the measured activation energy is under 0.09, so a high one doesn't show that the real capture is slow."], "members": [{"member": "(+1/0)", "note": "DD-r²SCAN's rests on an extended curve.", "HSE06": 0.06, "DD-r²SCAN": 0.0, "HISS": 0.02}, {"member": "(0/-1)", "note": "HSE06's, DD-r²SCAN's, HISS's and r²SCAN's rest on an extended curve.", "HSE06": 0.09, "r²SCAN": 0.03}]}]}